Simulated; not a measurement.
{"formula": "La3Ni2P2N3", "space_group": "I4/mmm", "property": "surface energy and work function", "of": {"face": "(1 0 1)", "termination": "half a plane of N, with La at 0.46 Å and Ni at 0.94 Å beneath it as cut"}, "method": {"name": "r²SCAN on a slab", "program": "dft", "known_error": "In our r²SCAN tests, work functions were 0.2 eV too low on average and up to 0.7 (37 faces of 16 crystals), and five elements' mean surface energies within 21% of measurement; compounds' are untested."}, "notes": ["The slab has no spin, so any moment that Ni would take up at the face is left out.", "The surface stress is rough: in our test on one face of a metal, it went from 0.8 to 1.9 N/m with the mesh and the thickness.", "The cut leaves half of one plane on each side, and a face that ends in a whole plane can have very different values.", "The cut breaks 16.9 La–La (3.77 to 3.80 Å), 16.9 La–N (2.64 to 2.69 Å), 9.7 La–P (3.10 Å), 4.8 La–Ni (3.31 Å), 4.8 Ni–Ni (2.69 Å) and 4.8 Ni–P (2.24 Å) bonds per nm², for the two new faces together.", "The slab is bare and stoichiometric. A learned potential (PET-OMat) chose its cut and starting positions, from which r²SCAN relaxed it. A reconstruction may have been missed, and no other thickness was tried."], "values": {"surface_energy_J_per_m2": 1.61, "work_function_eV": 2.76, "tensile_surface_stress_averaged_over_directions_N_per_m": -0.2, "outer_atoms_move_out_from_slab_middle_A": {"N": -0.56}}, "structure": {"cell": {"a": 3.803, "c": 21.396}, "sites": [["La", "2a", 0, 0, 0], ["La", "4e", 0, 0, 0.3766], ["Ni", "4d", 0, 0.5, 0.25], ["P", "4e", 0, 0, 0.1951], ["N", "2b", 0, 0, 0.5], ["N", "4e", 0, 0, 0.1152]], "relaxed_in": "r²SCAN", "starting_structure": "a guess, made by putting other elements into another crystal's structure, and relaxing or resizing it with learned potentials", "slab": {"atoms": 60, "thickness_A": 11.2, "surface_cell": {"a": 7.61, "b": 11.03, "gamma": 99.9}}}, "ground_state": {"method": "r²SCAN", "program": "dft", "energy_above_hull_meV_per_atom": 0, "magnetic_order": "none"}, "notes_on_the_results": {"notes": ["Another cut of this face gives 1.49 J/m², as the mean of its two sides.", "Another cut of this face gives 1.54 J/m², as the mean of its two sides."]}, "run_times": {"this_property": ["The learned potential PET-OMat, first guess at the structure, which DFT may not use (10 atoms): 7 s on 4 vCPUs (Intel Xeon).", "The learned potential PET-OMat, screening and relaxations of candidate slabs, 3 runs (at most 112 atoms): from 52 s (1 face) to 5.3 min (14 faces) on 16 vCPUs, summing to 7.5 min.", "r²SCAN relaxation in a fixed cell (10 atoms, 100 k-points, cell with vacuum, 5 steps): 26 s on 4 vCPUs (AMD EPYC).", "r²SCAN relaxation in a fixed cell, 5 runs (cell with vacuum): from 1.8 min (30 atoms, 40 k-points, 6 steps) to 4.4 min (60 atoms, 20 k-points, 9 steps) on 16 vCPUs, summing to 12 min.", "r²SCAN single point (10 atoms, 225 k-points, cell with vacuum): 23 s on 4 vCPUs (AMD EPYC).", "r²SCAN single point, 10 runs: from 31 s (10 atoms, 1,575 k-points) to 2.8 min (80 atoms, 40 k-points, cell with vacuum) on 16 vCPUs (AMD EPYC), summing to 15 min.", "Together these used 9.2 vCPU-hours.", "These runs were for 6 cuts of its faces together."]}}